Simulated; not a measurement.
{"formula": "Sr4Zn3Si", "space_group": "Pmm2", "property": "optical response and colour of a metal", "method": {"name": "r²SCAN", "program": "dft", "known_error": "In our tests on 21 metals, its reflectance near 633 nm missed the measured one by 4 percentage points in the median, but by 19 to 28 in copper, TiN and AuAl₂, and in an earlier test by 38 in VN."}, "notes": ["The spectrum is that of independent particles, without local fields or spin–orbit coupling. The free electrons' damping isn't calculated, but taken as 0.1 eV. The transitions between bands are smeared by 0.1 eV, and their lifetimes, which would smooth peaks and dips, are left out.", "A reflectance is a flat surface's at normal incidence, and the colour is that of its mirror reflection in daylight. They and ε are means over polarisations. The film is free-standing and has that mean ε, and the sunlight is AM1.5G. The sphere is far smaller than the wavelength, and a value for a range is a mean over photon energy.", "The lowest plasmon is taken as the first energy at which ε₁ rises through zero with an ε₂ under 2, or under 5 if that zero is sharp. The strongest peak of energy loss can lie far higher. Over 8 eV ε₁ often grazes zero, so the plasmon can be many eV wide, and another zero could have counted. Its energy hasn't been tested against measurement."], "structure": {"cell": {"a": 4.406, "b": 4.677, "c": 11.894}, "sites": [["Sr", "1a", 0, 0, 0], ["Sr", "1b", 0, 0.5, 0.4958], ["Sr", "1c", 0.5, 0, 0.2712], ["Sr", "1d", 0.5, 0.5, 0.7915], ["Zn", "1a", 0, 0, 0.6975], ["Zn", "1b", 0, 0.5, 0.1884], ["Zn", "1c", 0.5, 0, 0.5913], ["Si", "1d", 0.5, 0.5, 0.0732]], "relaxed_in": "r²SCAN", "starting_structure": "a calculated one from the Alexandria database"}, "values": {"unscreened_plasma_energy_of_free_electrons_eV": 2.69, "least_unscreened_plasma_energy_over_polarisations_eV": 1.29, "polarisation_of_plasmon_and_onset": "along a", "lowest_plasmon_eV": 10.27, "interband_onset_eV": null, "reflectance_percent": {"450 nm": 43, "550 nm": 45, "633 nm": 52, "650 nm": 53}, "permittivity_at_633_nm": {"ε1": -4.2, "ε2": 8.7}, "interband_ε2": {"0.5 eV": 62, "0.75 eV": 33, "1 eV": 19, "1.25 eV": 21, "1.5 eV": 16, "2 eV": 8.2, "3 eV": 5.7, "5 eV": 4.0}, "plasmonic_quality_−ε1/ε2_at_633_nm": 0.48, "colour_CIELAB": {"L*": 74, "a*": 4, "b*": 4, "C*": 5}, "sunlight_absorbed_by_an_opaque_piece_percent": 44, "daylight_through_a_10_nm_film_percent": 48, "width_of_hyperbolic_range_eV": 0.0, "absorption_of_a_small_sphere_in_water_um2_per_um3": {"400 to 700 nm": 33, "700 to 1350 nm": 8.6}, "mean_interband_ε2_from_800_to_2500_nm": 28}, "ground_state": {"method": "r²SCAN", "program": "dft", "energy_above_hull_meV_per_atom": 35, "magnetic_order": "none"}, "notes_on_the_results": {"notes": ["The free electrons' plasma energy is 2.69 eV (3.4 along a, 2.9 along b and 1.3 along c). The plasmon is given for light polarised along a, where the crystal conducts best. With the transitions between bands, the lowest plasmon lies at 10.27 eV, where that polarisation's ε₁ rises through zero and ε₂, with the free electrons' part, is 0.39.", "Up to 8 eV, the mean ε₂ of the transitions between bands has a local peak of 5.1 at 4.6 eV. For light polarised along a, the ε₂ of the transitions between bands is already over 1 at 0.3 eV, the lowest energy that is looked at, so no onset is given. A clear window, in which it stays under 1 just above the plasmon, is looked for only where the plasmon lies under 5 eV.", "At 633 nm, by axis, ε is −8.3 + 7.9i along a, −0.95 + 6.1i along b and −3.2 + 12i along c. Depending on the polarisation, it reflects 67% along a, 38% along b and 52% along c, a contrast of 29 points.", "Between 0.5 and 5 eV, a small sphere of it in water absorbs with its most prominent peak at 3.57 eV, where its cross-section for each volume is 72 μm² per μm³ and ε is −2.4 + 3.4i for the polarisation that absorbs most. By 5 eV that cross-section has risen further, to 96. The sphere's plasmon needs ε₁ near −3.5 and a small ε₂.", "From 3.20 eV to 4.86 eV, ε₁ is negative for one polarisation and positive for another, and that is the widest of several such stretches. But to count as hyperbolic it has to be larger in size than ε₂ in both, and no such range is 0.05 eV wide. Within that stretch it comes nearest at 3.85 eV, where ε is −1.0 + 3.4i along a, 1.3 + 4.3i along b and 0.13 + 4.1i along c."]}, "run_times": {"this_property": ["r²SCAN single point with independent-particle optics (8 atoms, 240 k-points, 120-point k-mesh for the optics, 130 bands, k·p interpolation between the k-points): 94 s on 4 vCPUs (AMD EPYC)."]}}